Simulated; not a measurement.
{"formula": "PaOS", "space_group": "P4/nmm", "property": "band gap", "method": {"name": "HSE06, without phonons or spin–orbit coupling", "program": "dft", "known_error": "We have no test on such magnets, and in our tests on four magnetic dioxides of actinides HSE06 missed the measured gap by 0.3 eV on average."}, "notes": ["Whether the gap is direct is judged in the zone of the magnetic cell, which is twice as large as the crystal's primitive cell and folds its bands.", "HSE06 with spin–orbit coupling isn't set up here for magnets.", "Spin–orbit coupling, which is left out, splits a partly filled f shell, and may change this gap markedly.", "The remaining notes are on the crystal's structure and ground state.", "Few compounds of Pa have been made, so a missing competing phase is likelier than usual.", "A partly filled 5f shell has several states in r²SCAN, and a calculation can end in one that is up to 0.1 eV per atom above the lowest, with another gap and another ranking of the magnetic orders.", "r²SCAN puts the filled 5f levels of protactinium too high and the empty ones too low, so the real gap may be much wider than r²SCAN's.", "The ground state's two gaps alone don't show whether spin–orbit coupling has inverted the bands.", "r²SCAN can choose the wrong magnetic order, or give one to a crystal that really has none."], "caution": "Some of these results are doubtful; see the notes after them.", "values": {"band_gap_eV": 0.96, "gap_type": "indirect", "least_direct_gap_eV": 1.01, "band_gap_with_spin_orbit_eV": null, "sizes_of_the_largest_moments_within_atomic_spheres_μB": {"Pa": 0.75}}, "structure": {"origin_choice": 2, "cell": {"a": 3.815, "c": 6.809}, "sites": [["Pa", "2c", 0.25, 0.25, 0.2047], ["O", "2a", 0.75, 0.25, 0], ["S", "2c", 0.25, 0.25, 0.6384]], "relaxed_in": "r²SCAN", "starting_structure": "a calculated one from the Alexandria database"}, "ground_state": {"method": "r²SCAN", "program": "dft", "energy_above_hull_meV_per_atom": 0, "band_gap_eV": 0.3, "band_gap_with_spin_orbit_eV": 0.09, "magnetic_order": "antiferromagnetic"}, "notes_on_the_results": {"notes": ["HSE06's state is the lower of two that were found with the d or f orbitals filled differently, by 18 meV per atom.", "The remaining notes are on the crystal's structure and ground state.", "The ground state's moments on protactinium are the spins alone, without the orbital moments that spin–orbit coupling brings. The real moments on protactinium, and their order, may be quite different, or they may vanish.", "In its magnetic order, a distortion strains the crystal by up to 0.7% and shifts atoms by up to 0.05 Å, which is averaged out in the structure that is given."]}, "run_times": {"this_property": ["HSE06 single point with band energies, 2 runs (12 atoms, 36 k-points, bands at 11 k-points, spin-polarised): 6.9 to 11 min each on 16 vCPUs (AMD EPYC).", "PBEsol+U single point, 3 runs (12 atoms, 18 k-points, spin-polarised): 18 to 71 s each on 4 vCPUs (Intel Xeon), summing to 1.8 min.", "PBEsol+U search for the lowest filling of the orbitals (12 atoms, 18 k-points, spin-polarised, light settings): 2.5 min on 4 vCPUs (Intel Xeon).", "Together these used 5.1 vCPU-hours."]}}